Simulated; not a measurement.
{"title": "CH₂F₂ breaking its C–F bond, on bare Cu₂O(111)", "sort": "an etchant's dissociation", "process": "chemical etching, by neutral molecules or atoms in a vacuum, with no ions, light or solvent", "equation": "the surface + CH₂F₂(g) → CH₂F (on 1 Cu) + F (on 1 Cu), with the surface's Cu78–Cu90 and Cu80–Cu88 formed", "notation": "A star marks an atom that is bound to the rest of the solid, a dot a dangling bond, and (g) one molecule or atom in the gas.", "surface": "bare Cu₂O(111).", "molecules": ["CH₂F₂, difluoromethane"], "series": [{"series": "A molecule breaks one of its bonds on a bare surface (the surface: bare Cu₂O(111))", "what_changes": "the etchant", "here": "CH₂F₂"}, {"series": "A molecule breaks one of its bonds on a bare surface (the etchant: CH₂F₂)", "what_changes": "the surface and its site", "here": "bare Cu₂O(111)"}], "method": {"slab": "The slab was cut from the bulk crystal, with 4 trilayers, of which the lowest 2 are held. Its back is bare and relaxed. For this record DFT relaxed all but the 48 held atoms of the slab's 96 (Cu₆₄O₃₂), in a periodic cell of 11.96 by 11.96 Å at 120° (1.24 nm²) that is 25 Å high. The cell's sides and the held atoms' places were set beforehand, with our DFT code, another plane-wave PAW code.", "dft": "Plane-wave PAW DFT in VASP 6.6.1, with a cutoff of 500 eV, the Γ point alone, Gaussian smearing of 0.01 eV and a dipole correction. Each gas is one molecule in a box, at the same cutoff. The PAW datasets are VASP's C_GW_new, Cu_GW, F_GW_new, H_GW and O_GW_new, whose projectors are applied in real space on slabs. Structures were converged on r²SCAN+rVV10's own forces, to 0.03 eV/Å unless a doubt says otherwise, by our optimiser, in which a learned potential only chooses the next point. Each energy is then a single point from a fresh start, with its total moment held at a whole number. Where a closed shell on a slab had orbitals that polarise easily, or a narrow gap, a start with opposed moments was tried too, and a triplet if that won, if the gap was narrow or, in r²SCAN+rVV10, if one atom had filled and empty levels close together. A molecule with a small gap was tried at other total moments. Other methods began from r²SCAN+rVV10's moments, and on a slab kept an open shell's total. The lowest state is given, and that search can miss a lower one. The values in HSE06-D3(BJ), rev-vdW-DF2 and RPBE are such single points on r²SCAN+rVV10's structures, and not those methods' own minima or saddles. RPBE has no dispersion term, so can put a state that dispersion binds, as it does a large adsorbed molecule, far too high. Short launches in RPBE start each run, seed its spins, and print the charges of r²SCAN+rVV10's orbitals, which they then hold still. Their energies and forces, of which VASP can warn, aren't used. HSE06's exact exchange is on VASP's coarser grid (PRECFOCK = Fast), which by an estimate puts about 1% of such cases off by 0.02 to 0.05 eV, or over 10% of a small value.", "search": "Paths were searched with the potential PET-MAD (PET-MAD-S 1.6, learned from r²SCAN without spin), with D3(BJ) added. From 2 choices of reacting atoms it relaxed 126 poses with the bonds half made, tried to climb from 11 of them to saddles, and drove the bonds from 10 other starts, and found 18 paths, repeats included. 8 of the lowest paths were then tried in DFT. The record gives one that runs downhill from the gas if there is one, and otherwise the lowest, preferring those without side reactions. Each saddle has a negative curvature in DFT, and was followed down on both sides. A lower path, or another reaction altogether, may exist. Any barrier between the gas and the path's start wasn't searched for in DFT. Beside those counts, a second search from 23 new starts, with another learned potential, offered DFT two further paths. The lowest product was sought from poses of the whole gas, and then by 182 relaxations in another learned potential, with the fragments set down at random sites or as in like cases' products. DFT relaxed 4 of the forms that those searches gave. The times that are listed leave out those searches' runs on the potentials.", "zero_point_terms": "They are harmonic, from the vibrations of 13 atoms at and around the reacting bonds, with all the others held. DFT's are from central differences of 0.03 Å, which soften the turning of an X–H, so that a free H₂'s or HF's reads up to about 200i cm⁻¹. "}, "known_errors": ["This sort of step hasn't been checked against measurements. Where 17 saddles from the same search were set against experiments, mostly for small molecules on silicon and metals, r²SCAN+rVV10's energy from the gas was off by 0.38 eV on average (70% of their mean size), and too low in 16. These checks, and any counts of repeated searches, are from calculations in our DFT code, another code. The quickest 26 of 28 steps that were searched afresh in both codes had the same sort of outcome, though in one a search found only a part of the path. Their r²SCAN+rVV10 barriers and other energies differed by a mean 0.018 eV (under 2%), and by at most 0.05 eV but for two reaction energies (0.13 and 0.28 eV), whose searches probably found different products. The other 2 weren't compared.", "In a random 44 steps with a whole barrier, a harder search from another seed moved that by a mean 0.04 eV (3%), and lowered no highest saddle by over 0.05 eV, but in two it found only a barrier 0.3 or 0.5 eV (5 or 48%) higher. Of eight with a partial or stray path, it lowered one by 1.05 eV (75% of those barriers' mean). Of 11 with no barrier, it gave a saddle in one. ", "Energies are electronic ones, extrapolated to no smearing, with no zero-point, thermal or entropy terms and no spin–orbit coupling. They hold for this slab and coverage, and the slab's size wasn't varied for this case.", "The usual search tries only some starts, at nearby pairs of sites, so for a dissociation it can miss a much easier route, such as an attack from another side or by a farther atom."], "doubts": ["Some of these results are doubtful; see the notes after them."], "reacting_bonds": {"mechanism_searched": "One C–F bond parts. The halves were drawn towards open atoms of the surface, but are free to end anywhere, or to part further.", "site_and_mechanism": "with F drawn to Cu and C to O", "bonds_to_break": ["F100–C97"], "pairs_that_the_search_drew_together": ["Cu77–F100", "O96–C97"]}, "outcome": "One saddle was found on the path. The lowest product found with no other bond of the gas parted and the slab much as it was is CH₂F (on 1 O) + F (on 1 Cu). DFT also met a lower product, in which the slab has rebuilt, with its atoms moving by up to 2.2 Å, for a reaction energy of -1.11 eV in r²SCAN+rVV10. ", "values": [{"quantity": "barrier, for a later part of the step", "definition": "The energy of the saddle less that of the path's start.", "eV": {"r²SCAN+rVV10": 1.23, "HSE06-D3(BJ)": 1.73, "rev-vdW-DF2": 1.2, "RPBE": 1.46}, "agreement": "The slab's 3 methods with dispersion span 0.53 eV, or 43% of r²SCAN+rVV10's value.", "zero_point_term_to_add_eV": {"r²SCAN+rVV10": -0.06}}, {"quantity": "saddle's energy from the gas, for a later part of the step", "definition": "The energy of the saddle less that of the reactants apart. It's negative where the saddle lies below the gas's level.", "eV": {"r²SCAN+rVV10": 0.82, "HSE06-D3(BJ)": 1.36, "rev-vdW-DF2": 0.9, "RPBE": 1.6}, "agreement": "The slab's 3 methods with dispersion agree on the sign, and span 0.54 eV, or 66% of r²SCAN+rVV10's value. RPBE, without dispersion, has the same sign as r²SCAN+rVV10.", "zero_point_term_to_add_eV": {"r²SCAN+rVV10": -0.05}}, {"quantity": "reverse barrier, for a part of the step", "definition": "The energy of the saddle less that of the path's end.", "eV": {"r²SCAN+rVV10": 0.98, "HSE06-D3(BJ)": 0.64, "rev-vdW-DF2": 0.76, "RPBE": 0.69}, "agreement": "The slab's 3 methods with dispersion span 0.34 eV, or 35% of r²SCAN+rVV10's value.", "zero_point_term_to_add_eV": {"r²SCAN+rVV10": 0.0}}, {"quantity": "largest rise", "definition": "Each method's own largest rise from one state to a later one, between the reactants and the products, among the states that it calculated. In r²SCAN+rVV10 it's from the path's start to the saddle.", "eV": {"r²SCAN+rVV10": 1.23, "HSE06-D3(BJ)": 1.73, "rev-vdW-DF2": 1.2, "RPBE": 1.6}, "agreement": "The slab's 3 methods with dispersion span 0.53 eV, or 43% of r²SCAN+rVV10's value.", "zero_point_term_to_add_eV": {"r²SCAN+rVV10": -0.06}}, {"quantity": "adsorption energy", "definition": "The energy of the path's start less that of the reactants apart. It's negative where the gas binds, before it reacts. Only places near the reacting sites were searched.", "eV": {"r²SCAN+rVV10": -0.41, "HSE06-D3(BJ)": -0.37, "rev-vdW-DF2": -0.3, "RPBE": 0.14}, "agreement": "The slab's 3 methods with dispersion agree on the sign, and span 0.11 eV, or 27% of r²SCAN+rVV10's value. RPBE, without dispersion, has the opposite sign to r²SCAN+rVV10.", "zero_point_term_to_add_eV": {"r²SCAN+rVV10": 0.01}}, {"quantity": "reaction energy", "definition": "The energy of the path's end less that of the reactants apart. It's negative where the step releases energy. The product is the minimum in which this path ends, and may not be the lowest.", "eV": {"HSE06-D3(BJ)": 0.72, "rev-vdW-DF2": 0.14, "RPBE": 0.91}, "zero_point_term_to_add_eV": {"r²SCAN+rVV10": -0.06}}, {"quantity": "reaction energy to the lowest product found", "definition": "The energy of the same bond's splitting, to the lowest product of a separate search over sites and conformers, which a learned potential proposed and DFT relaxed. No path to that product was calculated. This case's series take this value. In it C97 is bonded to H99, H98, F101 and O96; F100 is bonded to Cu77. The lowest product also has Cu77–Cu91, Cu78–Cu82, Cu78–Cu90 and Cu79–Cu89 formed, and Cu77–Cu86, Cu77–Cu89, Cu78–Cu92 and Cu79–Cu91 parted, which its energy includes.", "eV": {"HSE06-D3(BJ)": -0.95, "rev-vdW-DF2": -0.83, "RPBE": -0.23}}], "states": {"about": "All of these are r²SCAN+rVV10's, unless a key names another method. An atom's number is its place in the cell, and a bonded neighbour is any atom within about 1.3 times the sum of the covalent radii, which at a saddle can be a mere contact. Energies count from the surface before the step, with any arriving gas far away. An imaginary wavenumber is from DFT's curvature along a direction that the optimiser's model gave, so its size is roughly a lower limit. Stiff vibrations are the harmonic ones above 1300 cm⁻¹, of the atoms around the reacting bonds alone. A slab's gap and edges are those of the whole thin slab at its k-points, surface states and underside included, so they aren't the material's own. Where a molecule has no bound empty level, its LUMO is a state of its box. The dipole is the whole cell's, and is positive where its positive end is on top. Bader's charges are from VASP's smooth valence density, in basins that critic2 found, and in tests lay up to 0.23 e from those of our DFT code (about 6% of Si's, and 10% of H's). ", "in_order": [{"state": "the surface before the step", "is": "a minimum", "bonded_neighbours_Å": {"Cu77": "O69 1.91, Cu86 2.38, Cu58 2.46, Cu84 2.51, Cu89 2.66, Cu64 2.76", "O96": "Cu88 1.80, Cu84 1.80, Cu91 1.80"}, "bader_charges_e": {"Cu77": 0.31, "O96": -1.04}, "gap_eV": {"r²SCAN+rVV10": 0.88, "HSE06-D3(BJ)": 2.05}, "band_edges_from_the_vacuum_eV": {"r²SCAN+rVV10": {"highest_filled": -5.2, "lowest_empty": -4.31}, "HSE06-D3(BJ)": {"highest_filled": -5.84, "lowest_empty": -3.79}}, "dipole_e_Å": 0.02}, {"state": "the arriving gas", "is": "a molecule of CH₂F₂", "lengths_Å": {"F100–C97": 1.36}, "stiff_vibrations_per_cm": [1437, 1518, 3028, 3103], "bonded_neighbours_Å": {"C97": "H98 1.09, H99 1.09, F100 1.36, F101 1.36", "F100": "C97 1.36"}, "bader_charges_e": {"C97": 1.16, "F100": -0.67}, "homo_lumo_gap_eV": {"r²SCAN+rVV10": 8.4, "HSE06-D3(BJ)": 9.16}}, {"state": "the path's start", "is": "a minimum", "energy_eV": -0.41, "lengths_Å": {"F100–C97": 1.42, "Cu77–F100": 2.06, "O96–C97": 3.52}, "stiff_vibrations_per_cm": [1424, 1504, 3030, 3127], "bonded_neighbours_Å": {"Cu77": "O69 1.87, F100 2.06, Cu86 2.63, Cu89 2.74, Cu81 2.76, Cu58 2.79", "O96": "Cu88 1.80, Cu91 1.81, Cu84 1.81", "C97": "H98 1.09, H99 1.09, F101 1.34, F100 1.42", "F100": "C97 1.42, Cu77 2.06"}, "bader_charges_e": {"Cu77": 0.52, "O96": -1.05, "C97": 1.06, "F100": -0.67, "sum over the atoms from the gas": 0.0}, "gap_eV": {"r²SCAN+rVV10": 0.89, "HSE06-D3(BJ)": 2.06}, "dipole_e_Å": 0.22, "other_bonds_since_the_reactants": "Cu77–Cu81 and Cu78–Cu90 formed, and Cu77–Cu84 and Cu78–Cu92 parted"}, {"state": "the saddle", "is": "a saddle", "energy_eV": 0.82, "lengths_Å": {"F100–C97": 2.05, "Cu77–F100": 1.83, "O96–C97": 2.85}, "imaginary_wavenumber_per_cm": 305, "stiff_vibrations_per_cm": [1417, 3068, 3289], "bonded_neighbours_Å": {"Cu77": "F100 1.83, O69 1.85, Cu81 2.65, Cu89 2.76, Cu85 2.78", "O96": "Cu88 1.79, Cu84 1.81, Cu91 1.83", "C97": "H99 1.08, H98 1.08, F101 1.30", "F100": "Cu77 1.83"}, "bader_charges_e": {"Cu77": 0.58, "O96": -1.04, "C97": 0.64, "F100": -0.64, "sum over the atoms from the gas": -0.23}, "gap_eV": {"r²SCAN+rVV10": 0.85, "HSE06-D3(BJ)": 1.77}, "dipole_e_Å": 0.05, "other_bonds_since_the_reactants": "Cu77–Cu81, Cu77–Cu85, Cu78–Cu90 and Cu80–Cu88 formed, and Cu77–Cu84, Cu77–Cu86, Cu78–Cu92 and Cu80–Cu87 parted"}, {"state": "the path's end", "is": "a minimum", "lengths_Å": {"F100–C97": 3.1, "Cu77–F100": 1.79, "O96–C97": 2.64}, "stiff_vibrations_per_cm": [1414, 3033, 3173], "bonded_neighbours_Å": {"Cu77": "F100 1.79, O69 1.83, Cu64 2.71, Cu86 2.78", "O96": "Cu88 1.79, Cu91 1.81, Cu84 1.81", "C97": "H99 1.09, H98 1.09, F101 1.39, Cu84 1.95", "F100": "Cu77 1.79"}, "bader_charges_e": {"Cu77": 0.58, "O96": -1.01, "C97": 0.39, "F100": -0.72, "sum over the atoms from the gas": -0.8}, "gap_eV": {"r²SCAN+rVV10": 0.35, "HSE06-D3(BJ)": 0.9}, "dipole_e_Å": 0.0, "other_bonds_since_the_reactants": "Cu78–Cu90, Cu80–Cu88 and Cu84–C97 formed, and Cu77–Cu89 and Cu80–Cu87 parted"}]}, "structures": {"about": "Positions in Å of the reacting groups and the atoms that hold them, with the vacuum along +z. The minima and saddles are r²SCAN+rVV10's. The slab is periodic in its plane, so two bonded atoms may be printed a cell apart.", "the path's start": "Cu58 7.22 9.84 11.45; Cu64 4.23 9.77 11.45; O69 5.70 10.66 12.14; Cu77 6.03 10.24 13.94; Cu81 7.07 12.79 14.09; Cu84 4.15 7.81 13.78; Cu85 4.10 12.59 14.06; Cu86 7.42 8.01 13.80; Cu88 1.16 7.36 13.98; Cu89 8.76 10.37 13.86; Cu91 2.46 9.95 13.87; O96 2.59 8.28 14.57; C97 5.35 8.95 16.66; H98 6.00 8.13 16.35; H99 4.29 8.82 16.39; F100 5.81 10.11 15.98; F101 5.49 9.21 17.96", "the saddle": "Cu58 7.21 9.86 11.46; Cu64 4.24 9.79 11.45; O69 5.69 10.69 12.16; Cu77 5.99 10.58 13.98; Cu81 7.04 13.01 14.11; Cu84 4.01 7.59 13.96; Cu85 4.08 12.60 14.08; Cu86 7.33 8.06 13.68; Cu88 0.96 7.31 14.00; Cu89 8.74 10.58 13.78; Cu91 2.35 9.84 13.82; O96 2.41 8.18 14.58; C97 4.88 8.65 15.92; H98 5.78 8.24 15.47; H99 4.17 9.36 15.54; F100 6.03 10.34 15.80; F101 4.63 8.22 17.12", "the path's end": "Cu58 7.23 9.86 11.45; Cu64 4.24 9.80 11.37; O69 5.70 10.73 12.05; Cu77 5.49 10.11 13.76; Cu81 7.02 12.94 14.05; Cu84 4.13 7.56 14.17; Cu85 4.07 12.56 14.06; Cu86 7.30 8.00 13.80; Cu88 0.98 7.28 13.96; Cu89 8.74 10.50 13.77; Cu91 2.47 9.81 13.83; O96 2.45 8.14 14.53; C97 4.04 6.45 15.77; H98 5.01 5.96 15.90; H99 3.74 7.15 16.54; F100 5.19 9.29 15.32; F101 3.06 5.46 15.66"}, "notes_on_the_results": {"doubts": ["This is the stoichiometric face, whose singly bonded Cu have sunk sideways, 1.6 Å from their sites, and move easily. A face without them may be more stable, and wasn't tried.", "By the path's start, Cu78–Cu90 formed too. The search didn't ask for that, and the energies include it.", "By the path's start Cu77 has already moved by over 1 Å, with Cu77–Cu81 and Cu78–Cu90 formed. No saddle was located for that, and one may lie higher."]}, "run_times": ["search for the step's paths with the learned potential PET-MAD and D3(BJ) (101 atoms): 1,468 s on 16 vCPUs (Intel Xeon).", "starts for a second search with the learned potential PET-MAD and D3(BJ) (101 atoms): 357 s on 8 vCPUs (AMD EPYC).", "searches for saddles and their ends with a learned potential, and not DFT (101 atoms): 62 s on one shared H100.", "single points on a second search's paths with the learned potential PET-MAD and D3(BJ) (101 atoms): 93 s on 4 vCPUs (AMD EPYC).", "r²SCAN+rVV10 relaxation in VASP, with the learned potential PET-MAD choosing the steps, 8 runs (96 to 101 atoms): 845 to 2,700 s each on 32 vCPUs (AMD EPYC, Intel Xeon).", "r²SCAN+rVV10 single point in VASP, after a rough start in RPBE, 11 runs (96 to 101 atoms): 1,778 to 4,787 s each on 32 vCPUs (AMD EPYC, Intel Xeon).", "r²SCAN+rVV10 relaxation of a molecule in VASP, with the learned potential PET-MAD choosing the steps (5 atoms): 182 s on 8 vCPUs (AMD EPYC).", "r²SCAN+rVV10 single point of a molecule in VASP, after a rough start in RPBE (5 atoms): 83 s on 8 vCPUs (Intel Xeon).", "r²SCAN+rVV10 search for saddles and their ends in VASP, with the learned potential PET-MAD choosing the steps (101 atoms): 28,850 s on 32 vCPUs (Intel Xeon).", "rev-vdW-DF2 single point in VASP, after a rough start in RPBE, 5 runs (96 to 101 atoms): 1,121 to 2,892 s each on 16 vCPUs (AMD EPYC, Intel Xeon).", "RPBE single point in VASP, after a rough start in RPBE, 5 runs (96 to 101 atoms): 627 to 1,875 s each on 16 vCPUs (AMD EPYC, Intel Xeon).", "HSE06-D3(BJ) single point in VASP, after a rough start in RPBE, 5 runs (96 to 101 atoms): 4,199 to 18,546 s each on 32 vCPUs (AMD EPYC, Intel Xeon).", "rev-vdW-DF2 single point of a molecule in VASP, after a rough start in RPBE (5 atoms): 37 s on 8 vCPUs (AMD EPYC).", "RPBE single point of a molecule in VASP, after a rough start in RPBE (5 atoms): 20 s on 8 vCPUs (AMD EPYC).", "HSE06-D3(BJ) single point of a molecule in VASP, after a rough start in RPBE (5 atoms): 31 s on 8 vCPUs (AMD EPYC).", "r²SCAN+rVV10 force constants by finite differences in VASP, 4 runs (96 to 101 atoms): 7,916 to 13,735 s each on 32 vCPUs (AMD EPYC, Intel Xeon).", "r²SCAN+rVV10 force constants by finite differences in VASP (5 atoms): 788 s on 8 vCPUs (AMD EPYC)."]}